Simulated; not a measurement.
{"formula": "MgCl2·2H2O", "space_group": "C2/m", "property": "Bader charges", "method": {"name": "r²SCAN+rVV10, with Bader's analysis of the density", "program": "our DFT code", "known_error": "In our tests on over 100 crystals, our DFT code's and VASP's mean charges of an element differed by 0.01 e in the median, and by about 0.3 e at most, in perchlorates, where our DFT code's match a calculation with all the electrons."}, "notes": ["A Bader charge is not an oxidation state: in a salt it's usually smaller, and in an alloy it also counts how the atoms share the space.", "Our own script averages the atoms' charges, and gives any maximum of the density on a bond between two like atoms of a non-metal or metalloid to those atoms.", "The remaining notes are on the crystal's structure and ground state.", "The gap in r²SCAN+rVV10 is typically 20 to 30% too narrow, by our tests."], "values": {"mean_charges_e": {"Mg": 1.76, "O": -1.3, "H": 0.63, "Cl": -0.83}, "mean_basin_volumes_Å3": {"Mg": 5.1, "O": 17.8, "H": 2.0, "Cl": 30.3}}, "structure": {"cell": {"a": 7.2, "b": 8.464, "c": 3.627, "beta": 98.17}, "sites": [["Mg", "2a", 0, 0, 0], ["O", "4g", 0, 0.2385, 0], ["H", "8j", 0.0836, 0.3072, 0.1628], ["Cl", "4i", 0.2451, 0, 0.5536]], "relaxed_in": "r²SCAN+rVV10", "starting_structure": "a measured one from the Crystallography Open Database"}, "ground_state": {"method": "r²SCAN+rVV10", "program": "our DFT code", "energy_above_hull_meV_per_atom": 0, "magnetic_order": "none"}, "run_times": {"this_property": ["Our DFT code, r²SCAN+rVV10 single point with Bader charges (9 atoms, 360 k-points): 12 s on 4 vCPUs (AMD EPYC)."]}}